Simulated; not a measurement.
{"formula": "CrAm2SbO7", "space_group": "Imma", "property": "band gap", "method": {"name": "HSE06, without phonons or spin–orbit coupling", "program": "our DFT code", "known_error": "We have no test on such magnets, and in our tests on four magnetic dioxides of actinides HSE06 missed the measured gap by 0.3 eV on average."}, "notes": ["The least direct gap is taken within one spin.", "With americium this gap may depend on the code: in our one test, of its diiodide, VASP's was 0.4 eV narrower than our DFT code's.", "HSE06 can hold up moments and open a false gap in a compound that is really a metal, as many with one d electron or a mixed valence are.", "HSE06 with spin–orbit coupling isn't set up here for magnets.", "Spin–orbit coupling, which is left out, splits a partly filled f shell, and may change this gap markedly.", "Coordinates of k are in the reciprocal axes of the conventional cell.", "The remaining notes are on the crystal's structure and ground state.", "Nearly all the compounds of Am from which the hull is built are copies of like elements' compounds, so a missing competing phase is likelier than usual.", "A partly filled 5f shell has several states in r²SCAN, and a calculation can end in one that is up to 0.1 eV per atom above the lowest, with another gap and another ranking of the magnetic orders. In our tests against measurement, r²SCAN bound trivalent americium too weakly, by about 0.8 eV for each Am atom, and tetravalent by 0.4. So it can make americium divalent where it really isn't.", "The ground state's moments on americium are the spins alone, without the orbital moments that spin–orbit coupling brings. In trivalent americium, the usual kind, the orbital moment cancels the spin, so americium may really have no moment.", "r²SCAN puts the filled 5f levels of americium too high and the empty ones too low, so the real gap may be much wider than r²SCAN's, as it was by 1.5 to 2 eV in our tests of three dioxides.", "The ground state's two gaps alone don't show whether spin–orbit coupling has inverted the bands.", "r²SCAN+U can choose the wrong magnetic order, or give one to a crystal that really has none."], "values": {"band_gap_eV": 2.38, "gap_type": "indirect", "valence_top_at": "Γ", "conduction_bottom_at": "zone-boundary point k = (0.5, 0, 0.5)", "least_direct_gap_eV": 2.53, "least_direct_gap_at": "Γ", "band_gap_with_spin_orbit_eV": null, "sizes_of_the_largest_moments_within_atomic_spheres_μB": {"Am": 5.36, "Cr": 2.52}}, "structure": {"cell": {"a": 7.322, "b": 7.381, "c": 10.323}, "sites": [["Cr", "4c", 0.25, 0.25, 0.25], ["Am", "4a", 0, 0, 0], ["Am", "4d", 0.25, 0.25, 0.75], ["Sb", "4b", 0, 0, 0.5], ["O", "4e", 0, 0.25, 0.1636], ["O", "4e", 0, 0.25, 0.5769], ["O", "4e", 0, 0.25, 0.8723], ["O", "16j", 0.1998, 0.0437, 0.3748]], "relaxed_in": "r²SCAN+U (U = 1 eV on Cr)", "starting_structure": "a guess, made by putting other elements into another crystal's structure, with its cell estimated from like compounds, by learned potentials and a fit to DFT's volumes"}, "ground_state": {"method": "r²SCAN+U", "program": "our DFT code", "energy_above_hull_meV_per_atom": 0, "band_gap_eV": 0.22, "band_gap_with_spin_orbit_eV": 0.21, "magnetic_order": "ferrimagnetic"}, "notes_on_the_results": {"notes": ["Both edges belong to the majority spin."]}, "run_times": {"this_property": ["Our DFT code, HSE06 single point with band energies, 3 runs (22 atoms, 3×3×3 k-mesh, spin-polarised): from 2.5 min (bands at 4 k-points) to 3.1 min (bands at 6 k-points) on 16 vCPUs (AMD EPYC), summing to 8.5 min.", "Our DFT code, PBEsol+U single point, 2 runs (22 atoms, 2×2×2 k-mesh, spin-polarised): 24 to 26 s each on 4 vCPUs (Intel Xeon).", "Our DFT code, PBEsol+U search for the lowest filling of the orbitals (22 atoms, 2×2×2 k-mesh, spin-polarised, light settings): 74 s on 4 vCPUs (Intel Xeon).", "Together these used 2.4 vCPU-hours."]}}